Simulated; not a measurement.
{"formula": "CrFe3As4", "space_group": "Pm", "property": "relaxed structure and formation energy", "method": {"name": "r²SCAN", "program": "dft", "known_error": "On magnetic metals in our tests, it missed measured formation enthalpies by 0.08 eV per atom and volumes by 2% on average. Its competing phases and elements may have used any of our builds. Put on one zero, their energies agreed within 0.13 meV per atom in nine of ten, but about one magnetic run in fifty ended in another state."}, "notes": ["A learned potential took the relaxation's first steps, and DFT finished it. No distortion of lower symmetry was looked for, except any that an order of spins or orbitals brings, so the crystal may be unstable against one.", "The hull is built from a list of measured and predicted phases of these elements, in the same method. Most of those were relaxed by a learned potential and then loosely by DFT, which in a few left the potential's cell as it was.", "In our tests the cohesive energies of 22 transition metals missed by 0.4 eV per atom on average, and a compound carries its elements' errors in proportion.", "The states at the Fermi level are averaged over about 0.1 eV.", "A label such as Fe1 counts that element's sites, in the structure's order.", "Our list of phases has no other structure of this formula, so none was compared.", "The relaxed crystal is itself among the listed phases, one from the Materials Project.", "r²SCAN puts the magnetic metals Cr, Fe and Co too low in energy beside many of their compounds, so one that has been made can seem unstable, most of all where that element is among its competing phases. In our tests, the formation energies of CoSb, Co₂P, Zr₂Co, HfCo₂, FeGe, FeSi and Cr₃Si lay about 0.1 to 0.2 eV per atom above measured ones, but those of Pt's alloys with Cr or Fe (CrPt₃, FePt, FePt₃ and Fe₃Pt) lay about as far below.", "r²SCAN can give a metal moments that are too large, or that the real one lacks, and can choose the wrong order."], "caution": "Some of these results are doubtful; see the notes after them.", "structure": {"cell": {"a": 5.532, "b": 3.465, "c": 6.203, "beta": 89.55}, "sites": [["Cr", "1a", 0, 0, 0], ["Fe", "1a", 0.4987, 0, 0.9193], ["Fe", "1b", 0.488, 0.5, 0.5073], ["Fe", "1b", 0.9912, 0.5, 0.4128], ["As", "1a", 0.2012, 0, 0.6312], ["As", "1a", 0.7047, 0, 0.2942], ["As", "1b", 0.2939, 0.5, 0.14], ["As", "1b", 0.7827, 0.5, 0.7858]], "relaxed_in": "r²SCAN", "before_relaxation": {"source": "a calculated one from the Materials Project", "space_group": "Pm", "cell": {"a": 5.384, "b": 3.454, "c": 6.038, "beta": 90.08}, "sites": [["Cr", "1a", 0, 0, 0], ["Fe", "1a", 0.4935, 0, 0.9096], ["Fe", "1b", 0.4936, 0.5, 0.4998], ["Fe", "1b", 0.9944, 0.5, 0.3959], ["As", "1a", 0.205, 0, 0.615], ["As", "1a", 0.6909, 0, 0.291], ["As", "1b", 0.3093, 0.5, 0.1269], ["As", "1b", 0.7896, 0.5, 0.7786]]}}, "values": {"formation_energy_eV_per_atom": -0.131, "energy_above_hull_meV_per_atom": 49, "cohesive_energy_eV_per_atom": 3.75, "band_gap_eV": 0.0, "states_at_fermi_level_per_eV_per_atom": 0.52, "unenhanced_sommerfeld_coefficient_mJ_per_K2_per_mol_of_atoms": 1.22, "density_g_per_cm3": 7.25, "volume_Å3_per_atom": 14.86, "magnetic_order": "antiferromagnetic", "kind_of_order_is_decided_in_this_method": true, "net_moment_μB_per_formula_unit": 0.0, "dimensions_of_bonding": 3, "is_polar": true, "nearest_neighbours_Å": {"Fe–As": 2.37, "Cr–As": 2.44}, "neighbours": {"Cr": "6 As at 2.44 to 2.54 Å and 2 Fe at 2.80 and 2.82 Å [CrAs₆ octahedron, angles 74 to 100°]", "Fe1": "6 As (1 at 2.44, 4 at 2.48 and 1 at 2.60 Å) and 2 Cr at 2.80 and 2.82 Å [FeAs₆ octahedron, angles 73 to 101°]", "Fe2 and Fe3": "6 As at 2.37 to 2.58 Å and 2 Fe at 2.81 to 2.84 Å [FeAs₆ octahedron, angles 74 to 104°]", "As1": "5 Fe (1 at 2.44, 2 at 2.47 and 2 at 2.49 Å) and 1 Cr at 2.54 Å", "As2": "1 Cr at 2.44 Å and 5 Fe (2 at 2.46, 2 at 2.48 and 1 at 2.60 Å)", "As3 and As4": "4 Fe at 2.37 to 2.58 Å and 2 Cr at 2.50 to 2.53 Å"}, "shortest_distances_of_other_pairs_Å": {"Cr–Cr": 3.47}, "lowest_mixture_of_other_formulas": [{"formula": "FeAs", "space_group": "Pnma", "share_of_atoms": 0.75, "formation_energy_eV_per_atom": -0.105, "structure_is_from": "the Materials Project"}, {"formula": "CrAs", "space_group": "P6_3/mmc", "share_of_atoms": 0.25, "formation_energy_eV_per_atom": -0.404, "structure_is_from": "the Materials Project"}], "energy_above_that_mixture_meV_per_atom": 49}, "notes_on_the_results": {"notes": ["Through its 6 As, Cr shares faces with 2 Fe, edges with 2 Cr and 4 Fe, and corners with 12 Fe. Through its 6 As, Fe1 shares faces with 2 Cr, edges with 6 Fe, and corners with 4 Cr and 8 Fe (Fe–As–Fe 124 to 136°). Through its 6 As, Fe2 shares faces with 2 Fe, edges with 6 Fe, and corners with 8 Cr and 4 Fe (Fe–As–Fe 128 to 130°). Through its 6 As, Fe3 shares faces with 2 Fe, edges with 4 Cr and 2 Fe, and corners with 12 Fe (Fe–As–Fe 124 to 136°).", "The formation energy is relative to antiferromagnetic bcc Cr, ferromagnetic bcc Fe and black As (not its usual form).", "Against the structure on which the magnetic orders were first compared, the lowest one's relaxation strains the crystal by up to 2.0% and shifts atoms by up to 0.11 Å."]}, "run_times": {"relaxation_and_ground_state": ["r²SCAN single point, 24 runs: from 14 s (8 atoms, 90 k-points, spin-polarised) to 2.9 min (16 atoms, 336 k-points, spin-polarised) on 4 vCPUs, summing to 28 min.", "r²SCAN single point, 20 runs (spin-polarised): from 16 s (8 atoms, 400 k-points, light settings) to 48 s (16 atoms, 336 k-points) on 16 vCPUs, summing to 7.3 min.", "r²SCAN single point, 2 runs (16 atoms, 192 k-points, spin-polarised, light settings): 4 s each on one H100 GPU.", "r²SCAN relaxation, 2 runs (8 atoms, spin-polarised): 24 s (288 k-points, 5 steps) and 31 s (320 k-points, 7 steps) on 16 vCPUs (AMD EPYC).", "r²SCAN relaxation, 8 runs (spin-polarised): from 71 s (8 atoms, 320 k-points, 7 steps) to 4.1 min (8 atoms, 320 k-points, 8 steps) on 4 vCPUs, summing to 20 min.", "r²SCAN single point with band energies (16 atoms, 336 k-points, bands at 263 k-points, spin-polarised): 2.5 min on 16 vCPUs (Intel Xeon).", "Together these used 6.0 vCPU-hours and 8 s of an H100."]}}